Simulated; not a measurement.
{"formula": "Ba3Co2RuO9", "space_group": "Cm", "property": "refractive index and optical absorption", "method": {"name": "r²SCAN+U by independent particles, moved to HSE06's gap, without excitons, local fields, phonons or spin–orbit coupling", "program": "dft", "known_error": "We have no test on magnets, and in our tests on 54 other crystals with direct gaps over 1.2 eV, it missed the refractive index measured below the gap by 3% on average."}, "notes": ["The onsets share the error of HSE06's gap. In our tests on 44 magnetic insulators of 3d metals, HSE06 missed the measured gap, mostly an edge of absorption, by 0.7 eV on average, and was usually too wide.", "The remaining notes are on the crystal's structure and ground state.", "r²SCAN+U can choose the wrong magnetic order, or give one to a crystal that really has none.", "With a U, an order of the d orbitals can distort a crystal far more than it really does."], "caution": "Some of these results are doubtful; see the notes after them.", "structure": {"cell": {"a": 9.864, "b": 5.681, "c": 7.787, "beta": 114.71}, "sites": [["Ba", "2a", 0, 0, 0], ["Ba", "2a", 0.2104, 0, 0.6295], ["Ba", "2a", 0.4349, 0, 0.2996], ["Co", "2a", 0.7212, 0, 0.1603], ["Co", "2a", 0.8366, 0, 0.5038], ["Ru", "2a", 0.5985, 0, 0.7969], ["O", "2a", 0.5134, 0, 0.9864], ["O", "2a", 0.7202, 0, 0.6573], ["O", "2a", 0.9253, 0, 0.3304], ["O", "4b", 0.2055, 0.2819, 0.3276], ["O", "4b", 0.2375, 0.279, 0.9891], ["O", "4b", 0.4702, 0.2518, 0.6581]], "relaxed_in": "r²SCAN+U (U = 2.3 eV on Co)", "starting_structure": "a guess, made by putting other elements into another crystal's structure, and relaxing or resizing it with learned potentials"}, "values": {"refractive_index_at_long_wavelengths": 2.36, "electronic_permittivity": 5.56, "refractive_index_at_589_nm": 2.52, "refractive_index_at_589_nm_by_polarisation": {"at 9° from a": 2.43, "at 7° from b": 2.46, "nearly perpendicular to the ab plane": 2.65}, "birefringence_at_long_wavelengths": 0.159, "birefringence_at_589_nm": 0.22, "abbe_number": null, "onset_of_direct_absorption_at_1_per_μm_eV": 2.69, "onset_above_band_gap_eV": 0.07, "onset_of_direct_absorption_at_10_per_μm_eV": 2.86, "direct_absorption_at_589_nm_per_μm": 0, "efficiency_of_an_ideal_solar_cell_0.5_μm_thick_by_direct_absorption_percent": 8.6}, "ground_state": {"method": "r²SCAN+U", "program": "dft", "energy_above_hull_meV_per_atom": 10, "magnetic_order": "antiferromagnetic"}, "notes_on_the_results": {"notes": ["Every transition is moved up by 1.43 eV, which makes the least direct gap 2.69 eV, as in HSE06. The band gap in HSE06 is 2.62 eV, and without phonons nothing is absorbed between the two.", "The transition across r²SCAN+U's least direct gap is weak: its Kane energy 2|p|²/m is 0.03 eV, as a mean over polarisations. The first transition at that point whose mean Kane energy is 1 eV or more lies 2.64 eV higher.", "Some polarisation reaches 1 per μm at 2.69 eV, and at 2.96 eV all of them do, a spread of 0.27 eV. The first polarisation lies at 25° from c and the last at 17° from a, 83° apart.", "Up to 10 eV, the mean ε₂, smoothed, has peaks of 1.2 at 2.9 eV, 5.1 at 3.9 eV, 7.0 at 5.3 eV and 3.8 at 7.7 eV.", "The mean index rises by 0.1885 from 656 to 486 nm, for an Abbe number of 8.0, which doesn't count, since the crystal absorbs at or near those wavelengths.", "Sunlight (AM1.5G) offers 4.9 mA/cm² above the band gap of 2.62 eV, of which a film 500 nm thick on a mirror, with no reflection at its front, absorbs 4.1 by direct transitions. With only the radiative loss of a perfect absorber with that gap, a film's efficiency would be 8.6%. That is as uncertain as the absorption near the edge.", "The shift exceeds the gap that it corrects, so the strength of the absorption near the edge is uncertain. Where that absorption is strong, the index is uncertain too, even at long wavelengths. In a magnet one shift for all transitions is crude, and those within an ion's own shell, which colour many such crystals, are missing.", "HSE06 can hold up moments and open a false gap in a compound of a 4d or 5d metal that is really a metal, as many ruthenates and molybdates are.", "The remaining notes are on the crystal's structure and ground state.", "The crystal's structure is within 0.1 Å of space group R3m.", "The crystal's relaxation began in space group R3m with 15 atoms in the primitive cell, and didn't keep that symmetry.", "Against the structure on which the magnetic orders were first compared, the lowest one's relaxation shifts atoms by up to 0.06 Å.", "The crystal has moments on Ru, which has no U, and in our tests on such compounds the gap in r²SCAN+U was typically a third of HSE06's.", "The ground state leaves out spin–orbit coupling, which is strong on Ru, and can change or remove the moments, and with them the order and any gap."]}, "run_times": {"this_property": ["HSE06 single point with band energies (30 atoms, 24 k-points, bands at 5 k-points, spin-polarised): 3.9 min on 16 vCPUs (AMD EPYC).", "r²SCAN+U single point with independent-particle optics, 2 runs (30 atoms, 120 k-points, spin-polarised): 13 min (1 k-point for the optics, 98 empty bands) and 76 min (147 empty bands) on 16 vCPUs (AMD EPYC).", "Together these used 25 vCPU-hours."]}}